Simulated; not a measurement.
{"material": "amorphous Si₈₂Y₁₂Al₆ oxynitride with 56% N", "family": "silicate glasses and oxynitrides", "design": {"base": "Si", "second": "Al", "second_percent": 6, "third": "Y", "third_percent": 12, "fourth": null, "fourth_percent": 0, "nitrogen": 56}, "nominal_atomic_percent": {"Al": 2.41, "N": 33.53, "O": 26.34, "Si": 32.9, "Y": 4.82}, "method": "One cell of this glass, which learned potentials quenched from the melt and DFT then relaxed. One cell's values scatter about the glass's. Springs kept the hot anions from pairing. So fast a quench leaves more disorder than a real glass has, and the composition may really crystallise or unmix. VASP then calculated the cells in r²SCAN+rVV10 at one k-point, without spin. A cell counts as relaxed if no force is over 0.15 eV/Å. A learned potential proposes how the ions follow a strain or a field, and directions in which it slides are pinned. That can leave one cell's modulus a fifth too high. The moduli are Voigt's averages, an upper bound. Neighbours are counted within 1.32 times the cation's usual distance to its three nearest anions, and their means are over the cations. The mean bond length averages each kind of bond's median. The formation energy is from the elements' crystals and molecules, whose runs had their own cutoff and k-meshes, with no correction. The electrons' responses are plain r²SCAN's. The spectrum is of independent electrons on a finer mesh, with the empty bands raised by HSE06's shift. Tauc's line is fitted where α is 30,000 to 200,000 per cm, and no gap is given where it ends well below the cells' lowest transitions. The index is at 633 nm, from ε∞ in a finite field, with that spectrum's dispersion.", "check_against_measurements": {"summary": "Against measurements on dense films and bulk glasses of oxides and oxynitrides, this method's mean error, and its root-mean-square error in a change, were: density 1% low and 5% (45 cases); Young's modulus 18% low and 21% (29 cases); index 1% high and 3% (34 cases); dielectric constant κ 3% low and 37% (76 cases); Tauc gap 13% low and 23% (31 cases, and 1 with no value). Over amorphous materials of all sorts, they were 1% high and 2% for 50 bond lengths, and 1% high and 13% for 53 coordination numbers. No formation energy or thermal conductivity was compared.", "properties": {"density": {"bar": "met", "least_change_taken_as_resolved": "12%"}, "Young's modulus": {"bar": "missed, with an error in a change of 21% (23% among films), against a bar of 11% and 64% for predicting no change", "least_change_taken_as_resolved": "26%"}, "refractive index": {"bar": "missed, with an error in a change of 4.1% among films, against a bar of 3.5% and 19% for predicting no change", "least_change_taken_as_resolved": "7%"}, "dielectric constant κ": {"bar": "missed, with an error in a change of 37% (45% among films), against a bar of 15% and 90% for predicting no change", "least_change_taken_as_resolved": "45%"}, "Tauc gap": {"bar": "missed, with an error in a change of 23%, against a bar of 9% and 39% for predicting no change", "least_change_taken_as_resolved": "26%"}, "mean bond length": {"bar": "missed, with an error in a change of 2.7% among films, against a bar of 2% and 22% for predicting no change", "least_change_taken_as_resolved": "4%"}, "mean coordination number": {"bar": "missed, with an error in a change of 13% (15% among films), against a bar of 10% and 69% for predicting no change", "least_change_taken_as_resolved": "17%"}}}, "atoms_in_the_cell": {"Al": 2, "N": 33, "O": 27, "Si": 33, "Y": 5}, "density_g_per_cm3": 3.302, "youngs_modulus_gpa": 180.185, "mean_coordination": 4.25, "mean_bond_length_angstrom": 1.831, "formation_energy_ev_per_atom": -1.974, "static_dielectric_constant": 8.708, "refractive_index": 1.904, "tauc_gap_ev": 4.309, "bulk_modulus_gpa": 126.621, "shear_modulus_gpa": 71.342, "electronic_dielectric_constant": 3.534, "hse06_gap_between_levels_at_gamma_ev": 4.192, "failures": [], "structure_from_the_learned_potential": {"cubic_cell_side_angstrom": 10.537, "positions_angstrom": {"Al": [[5.486, 5.508, 5.698], [0.455, 3.696, 9.684]], "N": [[5.106, 7.76, 2.422], [7.25, 8.932, 0.648], [4.395, 5.154, 9.342], [6.181, 7.023, 6.54], [7.249, 2.554, 8.709], [1.354, 8.804, 6.832], [2.514, 3.798, 7.448], [5.814, 4.057, 6.938], [8.198, 10.455, 8.989], [1.425, 8.8, 1.211], [5.445, 2.577, 3.268], [3.389, 6.539, 7.306], [6.429, 4.993, 4.133], [1.027, 4.794, 3.252], [2.575, 7.26, 3.467], [1.281, 6.086, 5.953], [0.133, 7.396, 3.4], [4.99, 10.325, 10.142], [2.27, 0.887, 7.609], [6.403, 3.931, 1.4], [8.857, 6.11, 4.899], [8.907, 7.465, 9.112], [1.862, 7.168, 9.154], [2.417, 0.976, 0.209], [10.461, 2.655, 8.204], [4.619, 9.533, 7.347], [0.268, 3.427, 1.099], [4.391, 2.399, 9.039], [6.922, 1.211, 0.757], [8.813, 4.96, 2.409], [10.136, 10.45, 6.856], [0.136, 6.267, 0.731], [1.097, 9.812, 4.163]], "O": [[8.404, 5.03, 10.244], [2.213, 3.751, 10.042], [3.409, 0.553, 5.268], [7.863, 7.945, 3.094], [9.061, 2.209, 10.414], [4.152, 5.063, 2.484], [6.531, 8.43, 8.745], [3.813, 5.033, 5.195], [5.382, 9.115, 4.818], [7.304, 9.733, 6.479], [3.386, 9.903, 3.063], [10.479, 5.257, 8.871], [5.812, 10.228, 2.452], [0.009, 0.503, 1.091], [8.293, 1.674, 6.653], [6.889, 6.398, 1.065], [2.879, 6.554, 0.925], [0.754, 9.851, 9.383], [8.481, 4.482, 7.343], [8.523, 3.468, 4.719], [9.127, 1.875, 2.67], [9.43, 8.535, 5.325], [4.477, 2.057, 1.027], [4.365, 7.807, 9.606], [1.975, 1.705, 3.245], [1.001, 2.353, 5.719], [5.192, 1.504, 6.792]], "Si": [[7.915, 8.788, 9.563], [9.113, 7.511, 4.055], [5.676, 2.689, 7.931], [4.85, 9.226, 3.311], [8.152, 4.897, 4.045], [9.847, 1.951, 1.268], [6.196, 10.239, 0.865], [8.772, 2.939, 7.728], [7.662, 4.976, 1.157], [6.796, 7.775, 1.863], [1.378, 8.506, 2.957], [1.026, 10.216, 7.849], [0.234, 9.419, 5.616], [5.04, 9.108, 8.948], [3.433, 3.825, 8.953], [9.615, 6.163, 9.913], [1.268, 6.259, 4.122], [10.493, 4.975, 1.909], [2.778, 5.167, 6.419], [5.94, 8.706, 6.326], [3.965, 1.194, 10.231], [1.259, 10.339, 0.345], [5.983, 2.311, 1.65], [2.447, 0.362, 3.991], [7.784, 1.403, 9.842], [3.732, 6.677, 2.334], [1.903, 7.328, 7.349], [3.525, 6.553, 9.039], [8.457, 0.088, 7.229], [3.834, 0.475, 6.826], [5.537, 4.262, 2.911], [1.388, 2.443, 7.244], [1.515, 7.287, 0.333]], "Y": [[2.564, 3.109, 1.695], [10.527, 2.812, 4.015], [6.568, 2.572, 5.18], [6.496, 5.735, 8.44], [9.564, 6.283, 6.929]]}}, "structure_relaxed_by_dft": {"cubic_cell_side_angstrom": 10.527, "positions_angstrom": {"Al": [[5.482, 5.499, 5.695], [0.452, 3.683, 9.676]], "N": [[5.1, 7.751, 2.415], [7.242, 8.926, 0.647], [4.396, 5.152, 9.342], [6.178, 7.011, 6.521], [7.245, 2.548, 8.696], [1.364, 8.798, 6.822], [2.517, 3.795, 7.436], [5.807, 4.056, 6.926], [8.179, 10.443, 8.977], [1.43, 8.797, 1.211], [5.44, 2.571, 3.264], [3.389, 6.529, 7.305], [6.42, 5.004, 4.124], [1.037, 4.79, 3.243], [2.576, 7.26, 3.463], [1.29, 6.082, 5.942], [0.137, 7.396, 3.401], [4.991, 10.324, 10.123], [2.27, 0.884, 7.604], [6.39, 3.931, 1.393], [8.858, 6.097, 4.897], [8.886, 7.448, 9.099], [1.86, 7.171, 9.143], [2.408, 0.983, 0.204], [10.449, 2.651, 8.19], [4.612, 9.516, 7.335], [0.263, 3.425, 1.098], [4.384, 2.399, 9.023], [6.919, 1.21, 0.763], [8.801, 4.957, 2.409], [10.118, 10.428, 6.859], [0.132, 6.268, 0.732], [1.092, 9.815, 4.159]], "O": [[8.399, 5.015, 10.234], [2.208, 3.749, 10.029], [3.41, 0.573, 5.259], [7.857, 7.94, 3.092], [9.057, 2.203, 10.403], [4.144, 5.056, 2.48], [6.517, 8.404, 8.732], [3.811, 5.026, 5.178], [5.368, 9.115, 4.815], [7.295, 9.722, 6.467], [3.371, 9.884, 3.061], [10.478, 5.246, 8.867], [5.805, 10.217, 2.453], [0.005, 0.495, 1.096], [8.288, 1.675, 6.636], [6.886, 6.393, 1.059], [2.873, 6.543, 0.923], [0.747, 9.83, 9.375], [8.473, 4.487, 7.35], [8.506, 3.458, 4.723], [9.112, 1.861, 2.675], [9.423, 8.519, 5.326], [4.47, 2.058, 1.019], [4.345, 7.814, 9.619], [1.982, 1.715, 3.238], [0.995, 2.348, 5.713], [5.198, 1.492, 6.787]], "Si": [[7.899, 8.776, 9.552], [9.105, 7.501, 4.052], [5.674, 2.686, 7.923], [4.839, 9.212, 3.306], [8.141, 4.891, 4.046], [9.839, 1.944, 1.271], [6.185, 10.232, 0.863], [8.764, 2.936, 7.718], [7.651, 4.968, 1.158], [6.79, 7.77, 1.86], [1.381, 8.508, 2.956], [1.025, 10.205, 7.843], [0.232, 9.41, 5.612], [5.029, 9.097, 8.939], [3.431, 3.829, 8.945], [9.606, 6.152, 9.905], [1.274, 6.256, 4.116], [10.481, 4.974, 1.911], [2.781, 5.163, 6.409], [5.935, 8.69, 6.316], [3.956, 1.199, 10.212], [1.259, 10.329, 0.346], [5.972, 2.307, 1.648], [2.442, 0.369, 3.989], [7.776, 1.401, 9.834], [3.727, 6.67, 2.332], [1.905, 7.317, 7.335], [3.522, 6.549, 9.04], [8.443, 0.091, 7.224], [3.83, 0.472, 6.819], [5.532, 4.257, 2.91], [1.391, 2.44, 7.239], [1.51, 7.285, 0.329]], "Y": [[2.57, 3.122, 1.697], [10.51, 2.803, 4.014], [6.551, 2.546, 5.174], [6.52, 5.73, 8.441], [9.563, 6.288, 6.922]]}}, "run_times": ["melt and quench on the learned potential PET-MAD-S 1.6 (with VASP's single points, to correct its pressure), 6 runs (97 to 102 atoms): 5,189 to 6,749 s each on 4 vCPUs (AMD EPYC, Intel Xeon).", "r²SCAN+rVV10 relaxation in VASP, 6 runs (97 to 102 atoms): 162 to 1,116 s each on 16 vCPUs (AMD EPYC, Intel Xeon).", "r²SCAN response to a field in VASP, 4 runs (97 to 102 atoms): 624 to 1,045 s each on 16 vCPUs (AMD EPYC, Intel Xeon).", "r²SCAN+rVV10 force constants in VASP, 4 runs (97 to 102 atoms): 318 to 541 s each on 16 vCPUs (AMD EPYC, Intel Xeon).", "r²SCAN+rVV10 elastic constants in VASP, 6 runs (97 to 102 atoms): 476 to 711 s each on 16 vCPUs (AMD EPYC, Intel Xeon).", "HSE06 levels in VASP, 4 runs (97 to 102 atoms): 107 to 220 s each on 16 vCPUs (AMD EPYC, Intel Xeon).", "r²SCAN optical spectrum in VASP, 4 runs (97 to 102 atoms): 606 to 818 s each on 16 vCPUs (AMD EPYC)."]}